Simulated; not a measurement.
{"formula": "Ra2SrRhO6", "space_group": "Fm-3m", "property": "refractive index and optical absorption", "method": {"name": "r²SCAN by independent particles, moved to HSE06's gap, without excitons, local fields, phonons or spin–orbit coupling", "program": "dft", "known_error": "We have no test on magnets, and in our tests on 54 other crystals with direct gaps over 1.2 eV, it missed the refractive index measured below the gap by 3% on average."}, "notes": ["Spin–orbit coupling, which is left out, may change the gap and this spectrum.", "The onsets share the error of HSE06's gap. In our one test on a magnet of a 4d or 5d metal HSE06's gap was about 2 eV wider than the measured one, and in 44 magnetic insulators of 3d metals it missed by 0.7 eV on average.", "The remaining notes are on the crystal's structure and ground state.", "Nearly all the compounds of Ra from which the hull is built are copies of like elements' compounds, so a missing competing phase is likelier than usual.", "The magnetic orders were compared without spin–orbit coupling, which is strong on Rh, and can change which is lowest.", "r²SCAN can choose the wrong magnetic order, or give one to a crystal that really has none."], "caution": "Some of these results are doubtful; see the notes after them.", "values": {"refractive_index_at_long_wavelengths": 2.6, "electronic_permittivity": 6.76, "refractive_index_at_589_nm": 2.82, "abbe_number": null, "onset_of_direct_absorption_at_1_per_μm_eV": 1.7, "onset_above_band_gap_eV": 0.39, "onset_of_direct_absorption_at_10_per_μm_eV": 1.82, "direct_absorption_at_589_nm_per_μm": 32, "efficiency_of_an_ideal_solar_cell_0.5_μm_thick_by_direct_absorption_percent": 23.1}, "structure": {"cell": {"a": 8.625}, "sites": [["Ra", "8c", 0.25, 0.25, 0.25], ["Sr", "4a", 0, 0, 0], ["Rh", "4b", 0.5, 0.5, 0.5], ["O", "24e", 0.2769, 0, 0]], "relaxed_in": "r²SCAN", "starting_structure": "a guess, made by putting other elements into another crystal's structure, with its cell estimated from like compounds, by learned potentials and a fit to DFT's volumes"}, "ground_state": {"method": "r²SCAN", "program": "dft", "energy_above_hull_meV_per_atom": 0, "magnetic_order": "antiferromagnetic"}, "notes_on_the_results": {"notes": ["Every transition is moved up by 0.76 eV, which makes the least direct gap 1.31 eV, as in HSE06. That is also its band gap.", "The transition across r²SCAN's least direct gap is forbidden or nearly so: its Kane energy 2|p|²/m is under 0.01 eV. No transition at that point up to 3.0 eV higher has a mean Kane energy of 1 eV.", "Direct absorption that is under 1 per μm, but can still matter in a thick piece, begins at the least direct gap of 1.31 eV.", "Up to 8 eV, the mean ε₂, smoothed by 0.1 eV, has 5 peaks, of which the lowest in energy and the most prominent are 8.3 at 2.0 eV, 8.4 at 2.7 eV, 6.0 at 5.5 eV and 5.0 at 7.1 eV.", "Light of 589 nm lies above the direct gap, so the index there is the real part of a complex one, which we haven't tested and which can change fast with the wavelength. The mean index doesn't rise from 656 nm to 486, where it is 3.83 and 2.59, so it has no Abbe number.", "Sunlight (AM1.5G) offers 35.7 mA/cm² above the band gap of 1.31 eV, of which a film 500 nm thick on a mirror, with no reflection at its front, absorbs 25.0. With only the radiative loss of a perfect absorber with that gap, a film's efficiency would be 23.1%. That is as uncertain as the absorption near the edge.", "The shift exceeds the gap that it corrects, so the strength of the absorption near the edge is uncertain. Where that absorption is strong, the index is uncertain too, even at long wavelengths. In a magnet one shift for all transitions is crude, and those within an ion's own shell, which colour many such crystals, are missing. Its magnetic order, with its orbitals, has less symmetry than the given structure, and so adds to any difference between polarisations. Domains, or warmth, would average that part out.", "The order of its spins splits polarisations that the given structure makes alike, so the spread of the onsets is unsure, and the birefringence may owe something to that order.", "HSE06 can hold up moments and open a false gap in a compound of a 4d or 5d metal that is really a metal, as many ruthenates and molybdates are.", "The remaining notes are on the crystal's structure and ground state.", "The crystal's relaxation began in space group P2_1/c with 20 atoms in the primitive cell, and ended within 0.03 Å of the higher symmetry of space group Fm-3m.", "Without a U, the gap in r²SCAN of a compound with moments on an open d shell can be several times too narrow."]}, "run_times": {"this_property": ["HSE06 single point with band energies (20 atoms, 18 k-points, bands at 6 k-points, spin-polarised): 38 s on 32 vCPUs (Intel Xeon).", "r²SCAN single point with independent-particle optics, 2 runs (20 atoms, 108 k-points, spin-polarised): 25 s (1 k-point for the optics, 67 empty bands) and 55 min (106 empty bands, k·p interpolation between the k-points) on 16 vCPUs (AMD EPYC).", "Together these used 15 vCPU-hours."]}}